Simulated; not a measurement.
{"material": "amorphous Ge₂₉Si₁₃Te₄₂Se₁₆", "nominal_atomic_percent": {"Ge": 29.0, "Se": 16.0, "Si": 13.0, "Te": 42.0}, "how_its_cells_were_made": "A learned potential (a NEP) cooled 6 melts of about 100 atoms (starting temperature 1200 K) at 0.7 K/ps, under 0.3 GPa, and another, PET-MAD, annealed them. VASP, in r²SCAN+rVV10 without spin, then relaxed each glass's atoms and volume at 0 K. The melts were cooled under a load, which was chosen to bring six trial glasses near their measured densities. So fast a quench leaves more disorder than a real glass has, and the composition may really crystallise or unmix.", "cell": "Number 3 of 6. One cell's values scatter about the glass's.", "atoms_in_the_cell": {"Ge": 29, "Se": 16, "Si": 13, "Te": 42}, "structure": {"method": "A learned potential's quench, last relaxed in r²SCAN+rVV10 by our DFT code.", "cubic_cell_side_angstrom": 14.516, "positions_angstrom": {"Ge": [[8.88, 12.54, 3.12], [5.89, 2.4, 11.39], [8.56, 7.07, 9.9], [14.05, 7.62, 7.26], [13.35, 2.68, 0.28], [4.05, 4.07, 10.97], [12.14, 10.47, 4.52], [3.14, 2.93, 8.88], [10.49, 13.78, 10.16], [6.2, 7.64, 10.87], [12.26, 6.72, 3.92], [9.26, 12.5, 14.13], [1.63, 9.76, 0.45], [10.78, 8.91, 11.92], [9.67, 3.28, 10.59], [0.59, 1.02, 0.13], [4.94, 0.74, 0.18], [6.73, 7.89, 4.84], [9.6, 0.47, 6.52], [8.19, 11.49, 10.26], [2.32, 4.78, 13.66], [9.04, 6.48, 0.04], [13.39, 6.86, 0.24], [3.47, 13.36, 0.88], [7.21, 4.04, 7.93], [4.18, 6.24, 2.11], [1.0, 13.35, 1.15], [7.72, 11.46, 6.58], [4.77, 9.59, 9.39]], "Se": [[2.32, 3.03, 4.32], [13.89, 13.91, 7.11], [4.34, 7.04, 4.45], [2.62, 12.07, 6.3], [4.92, 8.27, 1.14], [5.48, 6.3, 13.02], [1.09, 1.77, 9.34], [11.37, 0.24, 4.77], [2.49, 4.9, 7.6], [0.49, 0.87, 12.27], [14.45, 11.6, 0.05], [6.06, 10.13, 4.11], [10.42, 3.82, 5.42], [9.59, 10.6, 4.33], [14.05, 10.78, 8.21], [11.51, 1.59, 13.67]], "Si": [[4.23, 9.09, 3.18], [2.31, 13.69, 4.7], [1.18, 4.31, 5.87], [11.01, 2.27, 3.8], [1.0, 12.49, 7.87], [8.53, 4.23, 4.19], [12.78, 0.62, 12.02], [9.26, 10.16, 13.38], [1.03, 9.16, 8.89], [6.99, 5.15, 14.2], [0.13, 7.61, 10.48], [2.47, 1.25, 5.78], [0.58, 1.33, 7.18]], "Te": [[10.12, 9.16, 9.4], [7.13, 8.29, 7.34], [13.3, 5.92, 9.21], [11.63, 8.28, 6.18], [7.57, 13.94, 5.0], [5.77, 4.21, 1.72], [12.87, 8.83, 2.4], [0.09, 13.58, 3.56], [3.11, 8.6, 7.54], [1.68, 5.88, 1.61], [12.4, 12.67, 11.58], [6.99, 10.14, 12.25], [4.83, 0.14, 12.08], [9.61, 5.09, 8.37], [8.88, 8.91, 0.98], [11.84, 1.6, 9.76], [5.41, 5.53, 9.18], [10.18, 12.6, 7.75], [10.1, 6.35, 12.09], [10.75, 13.54, 1.58], [4.39, 13.42, 3.34], [7.14, 12.19, 1.16], [3.83, 11.17, 14.15], [2.22, 7.07, 11.7], [7.64, 1.78, 9.35], [8.73, 6.68, 3.5], [2.74, 2.32, 0.67], [13.25, 3.06, 2.89], [8.39, 13.9, 11.93], [0.55, 6.55, 4.93], [1.98, 10.04, 3.19], [11.13, 5.32, 1.02], [6.38, 3.82, 5.42], [5.98, 12.08, 8.8], [4.42, 1.2, 7.35], [7.77, 2.95, 13.22], [2.14, 13.09, 10.02], [13.36, 8.77, 12.47], [8.92, 2.46, 2.4], [14.16, 4.55, 13.08], [2.44, 10.43, 10.82], [13.54, 3.13, 6.43]]}}, "density": {"method": "The volume that VASP's r²SCAN+rVV10 gave after the learned potential's quench.", "known_error": "It was about 4% under the measured density in 32 chalcogenide glasses and films.", "g_per_cm3": 4.94}, "thermal_conductivity": {"method": "Calculated by the harmonic theory of Allen and Feldman, in r²SCAN+rVV10 without spin, by our plane-wave PAW DFT code. That relaxed the cell's atoms again at its volume, to 0.003 eV/Å, and found its force constants by perturbation theory, at 300 eV and Γ. They were interpolated to 4×4×4 wavevectors. The long-ranged forces of the Born charges are left out in this cell, where the filled and empty levels at that k-point, which may be a defect's, lie within 0.5 eV, and the levels there are smeared by 0.05 eV. A mode's diffusivity sums its couplings to the others by the heat flux, and we gave that sum's delta function a Gaussian's standard deviation of 0.36 meV, which is four spacings of the lower half of the modes. The modes have Bose–Einstein statistics, and the structure is frozen at every temperature. Anharmonicity, the long free paths of sound waves, any electrons' heat and a film's interfaces are left out.", "known_error": "It usually reads low, and it failed its check on changes. For about 35 chalcogenide glasses and films at room temperature, it gave a median of about 0.75 of the measured value, and 0.6 to 1.15 for eight in ten. Most bulk selenides read about 0.7, as did Ge₂Sb₂Te₅, the best-measured film, while one laboratory's films and two Te-rich glasses mostly read high. It followed the changes among bulk Ge–Ga–Se glasses, but among like tellurides it did worse than assuming none. Other temperatures are unchecked, and many such glasses soften or crystallise below 600 K.", "at_300_k_w_per_m_k": 0.144, "along_x_y_and_z_at_300_k_w_per_m_k": [0.122, 0.146, 0.165], "by_temperature_w_per_m_k": {"100 K": 0.135, "150 K": 0.14, "200 K": 0.142, "250 K": 0.143, "300 K": 0.144, "400 K": 0.145, "500 K": 0.145, "600 K": 0.145}}, "run_times": ["r²SCAN+rVV10 relaxation, perturbation theory and Allen–Feldman sums in our DFT code (100 atoms): 967 s on 16 vCPUs (AMD EPYC)."]}